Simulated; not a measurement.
{"formula": "Ba8InGa2", "space_group": "Imm2", "property": "electric field gradients and quadrupole couplings", "method": {"name": "r²SCAN", "program": "dft", "known_error": "In our tests on 74 crystals, none a known magnet or with a U, 83 quadrupole couplings lay typically 10% from the measured ones, but small ones can be far off, and in four salts with nearly degenerate d orbitals Fe's Mössbauer splittings were mostly 1.6 to 3 times too large."}, "notes": ["The gradients are for atoms at rest. Vzz is the tensor's principal value of largest size. A coupling is the size of eQVzz/h, for the isotope's tabulated quadrupole moment Q (Stone, IAEA, INDC(NDS)-0833, 2021). A site's number counts its element's sites in the structure's order.", "Spin–orbit coupling is left out, which can move the gradients at and beside In. In our tests it moved some heavy elements' by next to nothing, and Bi's in Bi₂Se₃ by over half.", "The gradients are those of the magnetic state, whose order, uneven filling of the orbitals or slight distortion can give a site a gradient or an asymmetry that the structure's symmetry forbids. Where it makes a site's atoms differ, the largest is given. An NQR line leaves out the hyperfine field of that order, which would split it."], "caution": "Some of these results are doubtful; see the notes after them.", "structure": {"cell": {"a": 5.98, "b": 19.861, "c": 8.218}, "sites": [["Ba", "2a", 0, 0, 0], ["Ba", "2b", 0, 0.5, 0.2023], ["Ba", "4d", 0, 0.1587, 0.6357], ["Ba", "4d", 0, 0.211, 0.0969], ["Ba", "4d", 0, 0.3985, 0.7775], ["In", "2a", 0, 0, 0.4192], ["Ga", "4d", 0, 0.3443, 0.3819]], "relaxed_in": "r²SCAN", "starting_structure": "a calculated one from the Alexandria database"}, "values": {"sites": {"Ba1": {"Vzz_1e21_V_per_m2": 3.57, "asymmetry": 0.23, "isotope": "137Ba", "quadrupole_coupling_size_MHz": 20.4, "highest_NQR_line_MHz": 10.3}, "Ba2": {"Vzz_1e21_V_per_m2": -6.47, "asymmetry": 0.01, "isotope": "137Ba", "quadrupole_coupling_size_MHz": 36.9, "highest_NQR_line_MHz": 18.5}, "Ba3": {"Vzz_1e21_V_per_m2": 2.12, "asymmetry": 0.27, "isotope": "137Ba", "quadrupole_coupling_size_MHz": 12.1, "highest_NQR_line_MHz": 6.12}, "Ba4": {"Vzz_1e21_V_per_m2": -7.08, "asymmetry": 0.86, "isotope": "137Ba", "quadrupole_coupling_size_MHz": 40.4, "highest_NQR_line_MHz": 22.5}, "Ba5": {"Vzz_1e21_V_per_m2": 3.8, "asymmetry": 0.46, "isotope": "137Ba", "quadrupole_coupling_size_MHz": 21.7, "highest_NQR_line_MHz": 11.2}, "In": {"Vzz_1e21_V_per_m2": -7.32, "asymmetry": 0.41, "isotope": "115In", "quadrupole_coupling_size_MHz": 137, "highest_NQR_line_MHz": 22.5}, "Ga": {"Vzz_1e21_V_per_m2": 3.26, "asymmetry": 0.61, "Vzz_axis": "along b", "isotope": "69Ga", "quadrupole_coupling_size_MHz": 13.5, "highest_NQR_line_MHz": 7.15}}}, "ground_state": {"method": "r²SCAN", "program": "dft", "energy_above_hull_meV_per_atom": 11, "magnetic_order": "ferromagnetic", "kind_of_order_is_decided_in_this_method": false}, "notes_on_the_results": {"notes": ["By Löwdin's projections, Ga's p orbital along the axis of Vzz holds 0.75 electrons, and the two across it 0.81 each on average. These counts move charge from anions to cations, so they compare only between sites with like neighbours, and to about 0.03 electron. In our tests an imbalance of under 0.2 electron followed the gradient poorly.", "At Ba1, Ba2, Ba3, Ba4, Ba5 and In, a coarser mesh of k-points may change the gradient by up to a quarter, or by 0.04 × 10²¹ V/m² where it is small.", "Where the asymmetry is near 1, Vzz's sign and axis say little.", "The remaining notes are on the crystal's structure and ground state.", "DFT often gives a metal weak moments that the real one lacks, so this one's may not be real."]}, "run_times": {"this_property": ["r²SCAN single point with electric field gradients, 2 runs (11 atoms, spin-polarised): 93 s (200 k-points) and 2.9 min (384 k-points) on 16 vCPUs.", "r²SCAN single point (11 atoms, 200 k-points, spin-polarised): 2.0 min on 16 vCPUs (Intel Xeon).", "Together these used 1.7 vCPU-hours."]}}